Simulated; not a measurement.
{"material": "P-3m1 Ag₂F(01-11) on Im-3m V(110)", "family": "joints between two conductors", "design": {"substrate": "V", "film": "Ag2F", "fit": 1}, "method": "One abrupt interface between two stoichiometric slabs in vacuum, at 0 K, with the film strained to the substrate. Indices are on the axes of each space group's standard setting. Each crystal was relaxed beforehand in r²SCAN+rVV10 in VASP. The learned potential PET-MAD ranked its faces and endings, and with D3 chose the arrangement, and but for magnetic metals and some other magnets set the film's thinning and inner displacements and each slab's far face, which DFT holds as they are. r²SCAN+rVV10 in our DFT code (PAW, 480 eV, dipole correction) relaxed up to 6 Å on each side of the interface, and the same atoms of each slab alone, for up to three pairs of endings. The values are those of the pair with the highest work of separation less the cost of its two cuts, which is the potential's less what the bare slabs gain in DFT.", "check_against_measurements": {"summary": "The works were compared with published values for 30 pairs. The 6 pairs of solid elements, whose values rest on estimated surface energies, were 0.27 J/m² off (root mean square), but the 24 of a metal on a carbide, nitride or boride, mostly measured as liquid drops and then raised by 28% (the median by which the solid metals' calculated surface energies exceed their liquids' measured surface tensions), were 1.3 J/m² too high on average, and their differences hardly beat predicting none (1.15 against 1.26 J/m²). The work functions of 41 faces, nearly all of elements, were 0.31 eV off, and 0.11 eV too low on average. Works between other compounds, and the distance, are unchecked. About a fifth of the library was added after this comparison: most of its magnets, ordered alloys and semimetals, every crystal of over 24 atoms, and those with Pr, Nd or a noble gas.", "properties": {"work of separation": {"bar": "missed, with an error in a change of 1.18 J/m², against a bar of 0.45 and 1.44 for predicting no change", "least_change_taken_as_resolved": "1.45 J/m²"}, "contact potential": {"bar": "missed, with an error in a change of 0.41 eV, against a bar of 0.30 and 0.82 for predicting no change", "least_change_taken_as_resolved": "0.45 eV"}}}, "warnings": ["V is taken to have no magnetic order, and so has no spin here, whether or not r²SCAN would give it a moment.", "Nothing tests how far the two crystals would react in time, or whether this interface could be grown. Other faces, endings or oxygen contents can give very different values."], "substrate": {"formula": "V", "space_group": "Im-3m", "lattice_lengths_A": [2.979, 2.979, 2.979], "face": "(110)", "cells_in_the_ending": 1, "outer_planes_before_relaxing": "V, V at 2.1 Å", "bare_work_function_eV": 4.98}, "film": {"formula": "Ag2F", "space_group": "P-3m1", "lattice_lengths_A": [2.97, 2.97, 5.714], "face": "(01-11)", "cells_in_the_ending": 1, "outer_planes_before_relaxing": "Ag₂F, Ag₂F at 2.4 Å", "on_the_relaxed_bare_face": "each element's outermost atom lies at a depth of 0.0 Å for F and 0.1 Å for Ag", "note": "The lattice lengths are the unstrained crystal's, and the bare levels the strained film's.", "bare_work_function_eV": 4.72}, "fit": "1 cell of Ag₂F(01-11) on 3 of V(110), with [2-1-10] along [001], in 18.8 Å² and 33 atoms; the film is strained by +0.9% and +0.3% in the plane and −0.6% along its normal", "values": {"work_of_separation_J_per_m2": 3.6, "shortest_distance_across_A": 2.0, "contact_potential_eV": -0.25}, "standard_errors": {}, "definitions": {"work_of_separation_J_per_m2": "The energy to part the interface into two relaxed slabs, with the film still strained.", "shortest_distance_across_A": "The shortest distance between an atom of the substrate and one of the film.", "contact_potential_eV": "The film's work function less the substrate's, on the bare faces that join."}, "search": ["the learned potential PET-MAD, with D3's dispersion, relaxed 32 placings, and has a work of separation of 3.77 J/m² for this one", "Ag₂F ends, before relaxing and in one cell of its face, in Ag₂F, Ag₂F at 2.4 Å"], "other_endings": [], "bonding": "shortest distance across 2.00 Å (F–V, the film's atom first); contacts within 1.17 times their covalent radii and 0.7 Å of both atoms' shortest: F–V 15.9 per nm² at 2.00–2.10 Å, Ag–V 15.9 per nm² at 2.85–2.93 Å", "structure": {"cell_A": [[1.72, 2.432, 0.0], [-6.02, 2.432, 0.0], [0.0, 0.0, 35.84]], "symbols": "V V V V V V V V V V V V V V V V V V Ag F Ag Ag F Ag Ag F Ag Ag F Ag Ag F Ag", "substrate_atoms": 18, "positions_from_the_learned_potential_A": [[-2.58, 3.64, 6.83], [-3.44, 2.42, 8.8], [-2.58, 3.65, 10.93], [-3.45, 2.44, 13.04], [-2.59, 3.66, 15.16], [-3.55, 2.51, 17.12], [-5.16, 3.64, 6.83], [-4.3, 4.86, 8.8], [-5.16, 3.65, 10.93], [-4.29, 4.86, 13.01], [0.86, 1.22, 15.11], [-4.28, 4.85, 17.22], [-1.72, 1.2, 6.83], [-0.86, 2.42, 8.8], [-1.72, 1.21, 10.93], [-0.86, 2.43, 13.03], [-1.71, 1.21, 15.11], [-0.8, 2.4, 17.13], [-1.85, 1.33, 28.88], [0.61, 1.43, 29.01], [-2.98, 3.94, 28.79], [-0.16, 1.96, 26.58], [-3.76, 4.52, 26.49], [-3.01, 2.13, 26.45], [-0.13, 0.15, 24.24], [-3.71, 2.64, 24.18], [-1.27, 2.69, 24.12], [-4.49, 3.19, 21.97], [-1.97, 3.24, 21.58], [-1.29, 0.91, 21.78], [-2.93, 3.9, 19.6], [-2.27, 1.6, 18.39], [0.37, 1.56, 19.55]], "relaxed_positions_A": [[-2.58, 3.64, 6.83], [-3.44, 2.42, 8.8], [-2.58, 3.65, 10.93], [-3.45, 2.44, 13.03], [-2.59, 3.66, 15.13], [-3.53, 2.5, 17.17], [-5.16, 3.64, 6.83], [-4.3, 4.86, 8.8], [-5.16, 3.65, 10.93], [-4.29, 4.86, 13.03], [0.87, 1.21, 15.1], [-4.28, 4.85, 17.23], [-1.72, 1.2, 6.83], [-0.86, 2.42, 8.8], [-1.72, 1.21, 10.93], [-0.85, 2.42, 13.03], [-1.7, 1.2, 15.1], [-0.8, 2.4, 17.13], [-1.9, 1.37, 28.91], [0.55, 1.47, 29.04], [-3.04, 3.98, 28.81], [-0.22, 2.0, 26.61], [-3.81, 4.56, 26.51], [-3.07, 2.17, 26.48], [-0.19, 0.19, 24.27], [-3.77, 2.68, 24.21], [-1.33, 2.73, 24.15], [-4.54, 3.23, 22.01], [-2.05, 3.28, 21.69], [-1.31, 0.93, 21.79], [-2.91, 3.88, 19.63], [-2.25, 1.59, 18.42], [0.38, 1.55, 19.57]], "largest_force_eV_per_A": 0.045}, "run_times": ["structure search with the learned potential PET-MAD and D3 (33 atoms): 75 s on 16 vCPUs (Intel Xeon).", "r²SCAN+rVV10 relaxation of a slab in our DFT code, 3 runs (15 to 33 atoms): 19 to 118 s each on 16 vCPUs (AMD EPYC, Intel Xeon).", "r²SCAN+rVV10 single point of a slab in our DFT code, 3 runs (15 to 33 atoms): 18 to 99 s each on 16 vCPUs (Intel Xeon)."]}